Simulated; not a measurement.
{"formula": "AlO(OH)", "space_group": "Pnma", "property": "band gap", "method": {"name": "HSE06, without phonons or spin–orbit coupling, but for the values that name the coupling", "program": "dft"}, "values": {"band_gap_eV": 7.63, "gap_type": "direct", "valence_top_at": "Γ", "conduction_bottom_at": "Γ", "least_direct_gap_eV": 7.63, "band_gap_with_spin_orbit_eV": 7.63}, "structure": {"cell": {"a": 9.417, "b": 2.843, "c": 4.398}, "sites": [["Al", "4c", 0.1443, 0.25, 0.0466], ["O", "4c", 0.3014, 0.25, 0.7901], ["O", "4c", 0.4462, 0.25, 0.3035], ["H", "4c", 0.4114, 0.25, 0.0899]], "relaxed_in": "r²SCAN", "starting_structure": "a measured one from the Crystallography Open Database"}, "ground_state": {"method": "r²SCAN", "program": "dft", "energy_above_hull_meV_per_atom": 0, "band_gap_eV": 6.58, "magnetic_order": "none"}, "notes_on_the_results": {"notes": ["Spin–orbit coupling doesn't change the gap in r²SCAN on this structure, and so is taken not to change HSE06's."], "on_the_method": {"known_error": "In our tests on 19 crystals other than halides to which it gave over 6 eV, HSE06 missed the measured gap, mostly an edge of absorption, by 0.65 eV on average, and was usually too narrow."}}, "run_times": {"this_property": ["HSE06 single point (16 atoms, 64 k-points): 12 s on 16 vCPUs (AMD EPYC).", "r²SCAN+SOC single point with band energies (16 atoms, 80 k-points, with a search for the band edges over many further k-points): 7 s on 16 vCPUs (AMD EPYC).", "Together these used 5.1 vCPU-minutes.", "Of these, the runs added for a study of the band edges with spin–orbit coupling (methods run: r²SCAN+SOC) used 1.9 vCPU-minutes.", "A calculation may also rest on runs that weren't added for it."]}}